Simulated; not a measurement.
{"formula": "Rb2GaB5O10·4H2O", "space_group": "C222_1", "property": "Bader charges", "method": {"name": "r²SCAN, with Bader's analysis of the density", "program": "our DFT code", "known_error": "In our tests on over 100 crystals, our DFT code's and VASP's mean charges of an element differed by 0.01 e in the median, and by about 0.3 e at most, in perchlorates, where our DFT code's match a calculation with all the electrons."}, "notes": ["Sites are numbered by element in the order of the structure's list, and are given only where an element's atoms differ by 0.05 e or more.", "A Bader charge is not an oxidation state: in a salt it's usually smaller, and in an alloy it also counts how the atoms share the space.", "Our own script averages the atoms' charges, and gives any maximum of the density on a bond between two like atoms of a non-metal or metalloid to those atoms.", "The remaining notes are on the crystal's structure and ground state.", "The gap in r²SCAN is typically 20 to 30% too narrow, by our tests."], "values": {"mean_charges_e": {"Rb": 0.9, "Ga": 2.01, "H": 0.61, "B": 2.43, "O": -1.49}, "charges_of_unlike_sites_e": {"O1": -1.23, "O2": -1.24, "O3": -1.51, "O4": -1.64, "O5": -1.62, "O6": -1.27, "O7": -1.65, "O8": -1.5}, "mean_basin_volumes_Å3": {"Rb": 26.1, "Ga": 8.8, "H": 2.0, "B": 1.6, "O": 18.1}}, "structure": {"cell": {"a": 9.388, "b": 10.6, "c": 13.898}, "sites": [["Rb", "8c", 0.1487, 0.2364, 0.3444], ["Ga", "4a", 0.6292, 0, 0], ["H", "8c", 0.0653, 0.5009, 0.2162], ["H", "8c", 0.1185, 0.0177, 0.2062], ["H", "8c", 0.1607, 0.066, 0.1067], ["H", "8c", 0.1743, 0.4309, 0.4956], ["B", "4b", 0, 0.7973, 0.25], ["B", "8c", 0.0234, 0.2819, 0.5818], ["B", "8c", 0.1743, 0.1097, 0.6318], ["O", "4a", 0.2571, 0, 0], ["O", "4b", 0, 0.4458, 0.25], ["O", "8c", 0.0077, 0.3641, 0.9901], ["O", "8c", 0.0425, 0.2821, 0.8313], ["O", "8c", 0.1214, 0.121, 0.7232], ["O", "8c", 0.1149, 0.0934, 0.1658], ["O", "8c", 0.1302, 0.1942, 0.5611], ["O", "8c", 0.2311, 0.4827, 0.1112]], "relaxed_in": "r²SCAN", "starting_structure": "a calculated one from the Materials Project"}, "ground_state": {"method": "r²SCAN", "program": "our DFT code", "energy_above_hull_meV_per_atom": 13, "magnetic_order": "none"}, "notes_on_the_results": {"notes": ["The basins leave out 2% of the cell, where the density is under 0.001 electrons per bohr³."]}, "run_times": {"this_property": ["Our DFT code, r²SCAN single point with Bader charges (60 atoms, 72 k-points): 55 s on 16 vCPUs (AMD EPYC)."]}}